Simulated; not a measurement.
{"formula": "Ag6MgS4", "space_group": "P4_2/nmc", "property": "electric field gradients and quadrupole couplings", "method": {"name": "r²SCAN", "program": "dft", "known_error": "In our tests on 74 crystals, 83 quadrupole couplings of various elements lay typically 10% from the measured ones, and within 25% four times in five, though small ones can be far off."}, "notes": ["The gradients are for atoms at rest. Vzz is the tensor's principal value of largest size. A coupling is the size of eQVzz/h, for the isotope's tabulated quadrupole moment Q (Stone, IAEA, INDC(NDS)-0833, 2021). A site's number counts its element's sites in the structure's order.", "The remaining notes are on the crystal's structure and ground state.", "r²SCAN puts Cu's and Ag's filled d levels too high, so such a compound's gap is typically 0.6 to 1.1 eV too narrow, and can close."], "structure": {"origin_choice": 2, "cell": {"a": 8.594, "c": 6.424}, "sites": [["Ag", "4d", 0.25, 0.25, 0.1167], ["Ag", "8f", 0.5659, 0.4341, 0.25], ["Mg", "2a", 0.75, 0.25, 0.75], ["S", "8g", 0.25, 0.5184, 0.0386]], "relaxed_in": "r²SCAN", "starting_structure": "a calculated one from the Alexandria database"}, "values": {"sites": {"Ag1": {"Vzz_1e21_V_per_m2": -20.1, "asymmetry": 0.05}, "Ag2": {"Vzz_1e21_V_per_m2": -14.1, "asymmetry": 0.41}, "Mg": {"Vzz_1e21_V_per_m2": 0.51, "asymmetry": 0.0, "Vzz_axis": "along c", "isotope": "25Mg", "quadrupole_coupling_size_MHz": 2.44, "highest_NQR_line_MHz": 0.732}, "S": {"Vzz_1e21_V_per_m2": 3.29, "asymmetry": 0.44, "isotope": "33S", "quadrupole_coupling_size_MHz": 5.52, "highest_NQR_line_MHz": 2.85}}}, "ground_state": {"method": "r²SCAN", "program": "dft", "energy_above_hull_meV_per_atom": 49, "magnetic_order": "none"}, "run_times": {"this_property": ["r²SCAN single point with electric field gradients (22 atoms, 72 k-points): 26 s on 4 vCPUs (AMD EPYC)."]}}